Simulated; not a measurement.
{"formula": "Ba3Ti2O7", "space_group": "Fmm2", "property": "spin–orbit splittings at the band edges", "method": {"name": "r²SCAN with spin–orbit coupling", "program": "dft", "known_error": "In our tests on 11 semiconductors with no atom heavier than tellurium, r²SCAN's split-off energies were typically 5% under the measured ones (in Carrier and Wei, arXiv:cond-mat/0403409), while its gaps are usually too narrow, and its spin splittings have had only one test against measurement (Sakano et al., arXiv:1205.3005)."}, "notes": ["The bands, and so the gap, were made self-consistent with spin–orbit coupling, with no atom moved.", "Coordinates of k are in the reciprocal axes of the conventional cell.", "The remaining notes are on the crystal's structure and ground state.", "The gap in r²SCAN is typically 20 to 30% too narrow, by our tests."], "structure": {"cell": {"a": 5.697, "b": 21.234, "c": 5.714}, "sites": [["Ba", "4a", 0, 0, 0], ["Ba", "8c", 0, 0.1835, 0.0013], ["Ti", "8c", 0, 0.0949, 0.4881], ["O", "4a", 0, 0, 0.515], ["O", "8c", 0, 0.1861, 0.5145], ["O", "16e", 0.2449, 0.0945, 0.266]], "relaxed_in": "r²SCAN", "starting_structure": "a calculated one from the Materials Project"}, "values": {"r²SCAN_gap_without_the_coupling_eV": 2.77, "r²SCAN_gap_with_the_coupling_eV": 2.77, "valence_top_at": "zone-boundary point k = (0, 0, 1)", "conduction_bottom_at": "near k = (0, 0.85, 0)", "valence_spin_splitting_meV": 0, "valence_spin_splitting_coefficient_α_eV_Å": "under 0.05", "conduction_spin_splitting_meV": 1, "conduction_spin_splitting_coefficient_α_eV_Å": 0.06}, "ground_state": {"method": "r²SCAN", "program": "dft", "energy_above_hull_meV_per_atom": 5, "magnetic_order": "none"}, "notes_on_the_results": {"notes": ["Without the coupling, neither edge is a threefold level that lies clear of the other bands, so no split-off energy is given.", "Spins at the valence edge: the band's two branches lie within 1 meV of each other. Near the zone-boundary point k = (0, 0, 1) they have no splitting that is linear in k, or one with a coefficient under 0.05 eV Å.", "Spins at the conduction edge: the band's two branches lie within 1 meV of each other. Near the zone-boundary point k = (0, 1, 0) they part by 2αk, with a linear coefficient α of 0.06 eV Å along [1 0 0] and next to nothing across it. The spins keep mostly to one axis, along [0 1 0]. Their component along it makes up 97% of their squared length, with each direction of k weighted by its splitting squared."]}, "run_times": {"this_property": ["r²SCAN+SOC single point with band energies (12 atoms, 64 k-points, with a search for the band edges): 2.0 min on 16 vCPUs (AMD EPYC)."]}}